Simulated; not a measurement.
{"formula": "TiPtSn", "space_group": "F-43m", "property": "relaxed structure and ground state", "method": {"name": "LDA", "program": "dft", "in_general": "The crystal is relaxed with density functional theory in a plane-wave PAW code, using LDA, the local density approximation, with spin. DFT starts from a learned potential's guess (PET-MAD or PET-OMat) where that lies near the starting structure, and from the starting structure too where the guess goes far. A few collinear magnetic orders are tried wherever a moment survives, and the relaxation keeps the starting symmetry unless such an order lowers it. All this is at 0 K, for perfectly ordered crystals, without zero-point energy, spin–orbit coupling, a Hubbard U or long-range dispersion forces.", "caveats": ["Its PAW files were made for PBE, and in tests two programs' LDA formation energies typically differed by 0.01 eV per atom, and by 0.02 in oxides."]}, "values": {"volume_Å3_per_atom": 18.98, "density_g_per_cm3": 10.55, "formation_energy_eV_per_atom": -0.861, "band_gap_eV": 0.81, "least_direct_gap_eV": 1.56, "magnetic_order": "none"}, "structure": {"cell": {"a": 6.107}, "sites": [["Ti", "4a", 0, 0, 0], ["Pt", "4c", 0.25, 0.25, 0.25], ["Sn", "4b", 0.5, 0.5, 0.5]], "relaxed_in": "LDA", "starting_structure": "a measured one from the Crystallography Open Database", "before_relaxation": {"space_group": "F-43m", "cell": {"a": 6.16}, "sites": [["Ti", "4a", 0, 0, 0], ["Pt", "4c", 0.25, 0.25, 0.25], ["Sn", "4b", 0.5, 0.5, 0.5]]}}, "measured": ["Measured at an unlisted temperature: a = 6.160 Å (Palstra et al., Journal of Magnetism and Magnetic Materials 67, 331, 1987; COD 1522660). The relaxed volume is 2.6% smaller."], "notes_on_the_results": {"notes": ["Relaxed TiPtSn: space group F-43m, 3 atoms in the primitive cell, 18.98 Å³ per atom, 10.55 g/cm³", "Neighbours: Ti has 4 Pt at 2.64 Å and 6 Sn at 3.05 Å. Pt has 4 Ti at 2.64 Å and 4 Sn at 2.64 Å. Sn has 4 Pt at 2.64 Å and 6 Ti at 3.05 Å.", "Formation energy: −0.861 eV per atom, from ω-Ti (space group P6/mmm; LDA puts this form 24 meV per atom lower than hcp Ti), fcc Pt (space group Fm-3m) and white Sn (space group I4_1/amd; LDA puts this form 18 meV per atom lower than grey Sn).", "Magnetism: no moments survive from a start with parallel spins.", "Band gap (LDA): 0.81 eV, indirect, from Γ to X. The least direct gap is 1.56 eV, at a point near k = (0.3, 0.3, 0). Here k is in the reciprocal axes of the conventional cell."]}, "run_times": {"this_calculation": ["LDA single point, 3 runs (3 atoms): from 4 s (6×6×6 k-mesh, spin-polarised) to 5 s (9×9×9 k-mesh) on 4 vCPUs (Intel Xeon), summing to 14 s.", "LDA relaxation (3 atoms, 7×7×7 k-mesh, 4 steps): 6 s on 4 vCPUs (Intel Xeon).", "LDA single point with band energies, 2 runs (3 atoms, 7×7×7 k-mesh): 5 s (bands at 15 k-points) and 7 s (bands at 84 k-points) on 4 vCPUs (Intel Xeon).", "Together these used 2.1 vCPU-minutes."]}}